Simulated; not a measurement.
{"formula": "Sr2MgSi2O7", "space_group": "P-42_1m", "property": "vacancy", "of": {"defect": "Sr vacancy", "charge": 0}, "method": {"name": "r²SCAN supercell, relaxed in a fixed cell", "program": "dft", "known_error": "In 25 pure metals the vacancy's energy was 0.3 eV from the measured one on average and up to 1.1 eV off, and five vacancies other than O's in compounds with a gap were 0.2 to 1.1 eV too low; no alloy or metallic compound was checked, and of magnetic compounds only two oxides, whose O vacancies were 0.3 and 0.9 eV too high."}, "notes": ["It is in a supercell of 96 atoms that repeats every 11.3 Å.", "In the compound the chemical potential of Sr is at most its element's, and wherever it is lower, the vacancy costs less by as much.", "Only the neutral defect was calculated, though in a crystal with a gap a charged one may cost less.", "The remaining notes are on the crystal's structure and ground state.", "The gap in r²SCAN is typically 20 to 30% too narrow, by our tests."], "caution": "Some of these results are doubtful; see the notes after them.", "values": {"formation_energy_with_its_atom_put_in_its_element_eV": 11.15, "element_as": "fcc Sr (space group Fm-3m, ferromagnetic in r²SCAN, unlike the real metal; the moments lower that metal by about 8 meV per Sr atom)", "change_of_net_moment_muB": 0.0}, "structure": {"cell": {"a": 8.013, "c": 5.163}, "sites": [["Sr", "4e", 0.1653, 0.6653, 0.492], ["Mg", "2a", 0, 0, 0], ["Si", "4e", 0.3613, 0.8613, 0.0561], ["O", "2c", 0, 0.5, 0.8369], ["O", "4e", 0.3601, 0.8601, 0.7454], ["O", "8f", 0.0794, 0.1899, 0.8019]], "relaxed_in": "r²SCAN", "starting_structure": "a measured one from the Crystallography Open Database"}, "ground_state": {"method": "r²SCAN", "program": "dft", "energy_above_hull_meV_per_atom": 0, "magnetic_order": "none"}, "notes_on_the_results": {"notes": ["With no atom moved, it would take 12.27 eV in a run without spin, and perhaps far less with spin.", "Relaxing moves the nearest atoms: 8 O by between 0.70 Å inwards and 0.48 Å outwards. That counts only the distance from the site, and the whole move is up to 1.78 Å. The distances that shorten by 0.4 Å or more, to under 3.6 Å, are 1 Mg–O from 3.36 to 1.96 Å, 1 O–O from 3.18 to 1.48 Å, 1 O–Sr from 4.19 to 3.60 Å, 2 Mg–O from 3.36 to 2.92 Å, 1 O–Si from 3.56 to 2.59 Å, 1 Mg–O from 4.46 to 3.28 Å and 10 more, which may include new bonds. Further out, 1 Si and 1 O move by 0.9 to 1.9 Å.", "The crystal's gap in r²SCAN is 5.26 eV, and the vacancy leaves 2.0 electrons in it, about 0.3 eV above the valence band, and 2.0 empty states in it, about 4.3 eV above the valence band. Further filled levels lie up to about 0.2 eV above the valence band.", "A learned potential (PET-OMat) gave DFT its first guess, and found no other low minimum by pushing the atoms around this vacancy. Four further starting structures for DFT had a new bond between two of the vacancy's anions. One of those gave the lowest form. Also relaxed: the same site from its first guess, 0.11 eV higher (its largest move is O's 0.35 Å); the same site from a starting structure with bonded anions, 0.96 eV higher (its largest move is O's 0.87 Å, its shortest new contact is O–O at 1.49 Å and its highest filled level lies about 0.7 eV above the valence band).", "The remaining notes are on the crystal's structure and ground state.", "Learned potentials relaxed some other structures of this formula and put them higher, and DFT didn't calculate them, so one may still be lower."]}, "run_times": {"this_property": ["The learned potential PET-OMat, relaxations of a supercell with a vacancy (95 atoms, 1 defect position): 2.7 min on 16 vCPUs (AMD EPYC).", "r²SCAN relaxation in a fixed cell, 11 runs (9 k-points): from 48 s (95 atoms, 9 steps) to 2.4 min (95 atoms, spin-polarised, 7 steps) on 16 vCPUs (AMD EPYC), summing to 16 min.", "r²SCAN single point, 24 runs (95 atoms): from 28 s (9 k-points) to 1.8 min (9 k-points, spin-polarised) on 16 vCPUs (AMD EPYC), summing to 29 min.", "r²SCAN single point, 2 runs (24 atoms): 15 s (36 k-points) and 19 s (64 k-points) on 4 vCPUs (AMD EPYC).", "Together these used 13 vCPU-hours.", "Its runs, timed or not, include those on the perfect crystal, but not any shared ones behind its element's energy."]}}